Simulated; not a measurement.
{"formula": "AgFeF5", "space_group": "C2/c", "property": "a calculation that gave no result", "of": {"calculation": "magnetocrystalline anisotropy", "settings": {"functional": "r2SCAN", "self-consistent": false}}, "method": {"name": "magnetocrystalline anisotropy, for the crystal as relaxed in r²SCAN+U (U = 2.5 eV on Fe)", "program": "dft"}, "notes": ["The remaining notes are on the crystal's structure and ground state.", "r²SCAN+U can choose the wrong magnetic order, or give one to a crystal that really has none."], "caution": "The crystal's structure or ground state is in some doubt; see the notes after the results.", "structure": {"cell": {"a": 6.214, "b": 8.904, "c": 7.396, "beta": 100.06}, "sites": [["Ag", "4e", 0, 0.3774, 0.25], ["Fe", "4a", 0, 0, 0], ["F", "4e", 0, 0.9284, 0.25], ["F", "8f", 0.0548, 0.2003, 0.436], ["F", "8f", 0.1877, 0.4685, 0.9343]], "relaxed_in": "r²SCAN+U (U = 2.5 eV on Fe)", "starting_structure": "a calculated one from the Alexandria database"}, "ground_state": {"method": "r²SCAN+U", "program": "dft", "energy_above_hull_meV_per_atom": 73, "magnetic_order": "ferrimagnetic"}, "notes_on_the_results": {"notes": ["The anisotropy is not settled, since the spins' response to spin–orbit coupling comes out unstable. An unstable response may be the method's fault, or the calculated collinear order may be no minimum.", "The remaining notes are on the crystal's structure and ground state.", "Another structure of this formula, one built by analogy with a form of AgCoF₅, in space group C2/c too but with its atoms arranged differently, lies 54 meV per atom below the crystal.", "The crystal has moments on Ag, which has no U, and in our tests on such compounds the gap in r²SCAN+U was typically a third of HSE06's."]}, "run_times": {"this_calculation": ["r²SCAN single point with force-theorem magnetic anisotropy, stopped by an error, 3 runs (14 atoms, 45 k-points, spin-polarised): 20 to 35 s each on 16 vCPUs (AMD EPYC), summing to 78 s."]}}